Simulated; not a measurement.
{"formula": "Rb3KU2Se6", "space_group": "C2/m", "property": "altermagnetism and spin splitting", "method": {"name": "r²SCAN+rVV10", "program": "dft", "known_error": "Its classing of a given order agreed with a second analysis for all 137 antiferromagnets in our tests, so it is as sure as the calculated order and structure."}, "notes": ["The values leave out spin–orbit coupling.", "The remaining notes are on the crystal's structure and ground state.", "A partly filled 5f shell has several states in r²SCAN, and a calculation can end in one that is up to 0.1 eV per atom above the lowest, with another gap and another ranking of the magnetic orders.", "The moments on uranium are the spins alone, without the orbital moment, which opposes the spin and is usually as large or larger. The real moments on uranium, and their order, may be quite different, or they may vanish.", "r²SCAN puts the filled 5f levels of uranium too high and the empty ones too low, so the real gap may be much wider than r²SCAN's.", "With spin–orbit coupling a gap in r²SCAN+rVV10 is usually too narrow, so it needn't be nearer the real one than the gap without.", "r²SCAN+rVV10 can choose the wrong magnetic order, or give one to a crystal that really has none."], "values": {"is_altermagnet": false, "largest_spin_moment_within_a_sphere_μB": 1.97}, "structure": {"cell": {"a": 19.98, "b": 4.354, "c": 9.426, "beta": 106.7}, "sites": [["Rb", "2a", 0, 0, 0], ["Rb", "4i", 0.3459, 0, 0.6657], ["K", "2c", 0, 0, 0.5], ["U", "4i", 0.3317, 0, 0.1685], ["Se", "4i", 0.173, 0, 0.6361], ["Se", "4i", 0.1803, 0, 0.0525], ["Se", "4i", 0.4718, 0, 0.2396]], "relaxed_in": "r²SCAN+rVV10", "starting_structure": "a calculated one from the Alexandria database"}, "ground_state": {"method": "r²SCAN+rVV10", "program": "dft", "energy_above_hull_meV_per_atom": 15, "magnetic_order": "antiferromagnetic"}, "notes_on_the_results": {"notes": ["In the calculated order, spins are parallel out to 4.35 Å, and opposed in all of the U–U pairs at 4.42 Å. The real crystal's pattern can be another.", "It isn't an altermagnet, since an inversion takes one spin's atoms to the other's, which makes the two spins' bands the same at every k-point. None of the orders that were searched is one."]}}